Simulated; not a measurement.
{"formula": "Tl5AsS4Cl2", "space_group": "Amm2", "property": "electric field gradients and quadrupole couplings", "method": {"name": "r²SCAN+rVV10", "program": "dft", "known_error": "In our tests on 74 crystals, 83 quadrupole couplings of various elements lay typically 10% from the measured ones, and within 25% four times in five, though small ones can be far off."}, "notes": ["The gradients are for atoms at rest. Vzz is the tensor's principal value of largest size. A coupling is the size of eQVzz/h, for the isotope's tabulated quadrupole moment Q (Stone, IAEA, INDC(NDS)-0833, 2021). A site's number counts its element's sites in the structure's order.", "Spin–orbit coupling is left out, which can move the gradients at and beside Tl. In our tests it moved some heavy elements' by next to nothing, and Bi's in Bi₂Se₃ by over half.", "We haven't compared a gradient at Tl1 and Tl2 with measurement, so the known error doesn't cover it.", "The remaining notes are on the crystal's structure and ground state.", "Without spin–orbit coupling, the gap in r²SCAN+rVV10 of a halide of Tl or Pb is typically about 10% too narrow."], "caution": "The crystal's structure or ground state is in some doubt; see the notes after the results.", "values": {"sites": {"Tl1": {"Vzz_1e21_V_per_m2": -2.58, "asymmetry": 0.36}, "Tl2": {"Vzz_1e21_V_per_m2": -6.16, "asymmetry": 0.13}, "As": {"Vzz_1e21_V_per_m2": -1.42, "asymmetry": 0.77, "isotope": "75As", "quadrupole_coupling_size_MHz": 10.7, "highest_NQR_line_MHz": 5.85}, "S1": {"Vzz_1e21_V_per_m2": 20.1, "asymmetry": 0.16, "isotope": "33S", "quadrupole_coupling_size_MHz": 33.7, "highest_NQR_line_MHz": 16.9}, "S2": {"Vzz_1e21_V_per_m2": 19.6, "asymmetry": 0.07, "isotope": "33S", "quadrupole_coupling_size_MHz": 32.9, "highest_NQR_line_MHz": 16.4}, "Cl": {"Vzz_1e21_V_per_m2": -3.37, "asymmetry": 0.07, "Vzz_axis": "at 83° to its shortest bond (to Tl)", "isotope": "35Cl", "quadrupole_coupling_size_MHz": 6.65, "highest_NQR_line_MHz": 3.33}}}, "structure": {"cell": {"a": 9.625, "b": 9.601, "c": 7.545}, "sites": [["Tl", "2a", 0, 0, 0], ["Tl", "8f", 0.256, 0.184, 0.4121], ["As", "2b", 0.5, 0, 0.8588], ["S", "4c", 0.3125, 0, 0.0223], ["S", "4e", 0.5, 0.1874, 0.6984], ["Cl", "4d", 0, 0.197, 0.6921]], "relaxed_in": "r²SCAN+rVV10", "starting_structure": "a calculated one from the Alexandria database"}, "ground_state": {"method": "r²SCAN+rVV10", "program": "dft", "energy_above_hull_meV_per_atom": 42, "magnetic_order": "none"}, "notes_on_the_results": {"notes": ["Among the atoms of Cl, Vzz lies along 2 different directions.", "By Löwdin's projections, Cl's p orbital along the axis of Vzz holds 1.86 electrons, and the two across it 1.79 each on average. These counts move charge from anions to cations, so they compare only between sites with like neighbours, and to about 0.03 electron. In our tests an imbalance of under 0.2 electron followed the gradient poorly.", "The remaining notes are on the crystal's structure and ground state.", "The crystal's relaxation moved far from the starting structure."]}, "run_times": {"this_property": ["r²SCAN+rVV10 single point with electric field gradients (12 atoms, 108 k-points): 40 s on 4 vCPUs (Intel Xeon).", "r²SCAN+rVV10 single point (12 atoms, 108 k-points): 60 s on 4 vCPUs (Intel Xeon).", "Together these used 6.7 vCPU-minutes."]}}